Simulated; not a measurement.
{"material": "amorphous SiO₂/largely crystalline HfO₂ with an oxide layer of Pb", "family": "dipole layers between amorphous silica and largely crystalline hafnia", "design": {"dopant": "Pb", "codopant": null, "share": 50}, "added_cations_1e14_per_cm2": {"Pb": 7.26}, "method": "Learned potentials made this structure. NEP89 quenched the two films, and PET-MAD relaxed them, and then, with every mass set to 25 u, melted the middle of the stack at 5000 K, held it at 3200 K for 4.5 ps, cooled it to 1400 K in 9 ps and then to 100 K, and relaxed it. r²SCAN at 500 eV (PAW, Γ point, dipole correction) then relaxed it for up to 12 steps, towards 0.12 eV/Å. Atoms tagged 0 stayed where the potentials put them, and those tagged 2 moved as one body. The undoped stacks' and crystalline oxides' values were calculated beforehand in the DFT code, with the same PAW files. A threshold shift is the vacuum step of a blank, which is the same stack with a layer of HfO₂, less this stack's.", "check_against_measurements": "This method missed its check: for six elements, differences between mean shifts were 0.32 V off, where 0.25 was allowed and predicting no change gives 0.44. That supports a large change's direction, and not its size. The other quantities are unchecked. No measured shift was compared for Pb.", "limits": "There is no silicon channel, gate metal or fixed charge, and the layer was put at the interface by hand. The potentials have no explicit long-range electrostatics. PET-MAD's energies favour large dipoles more than r²SCAN's do, so it probably exaggerates differences between layers. The slab's free faces can set its gap. The melt's height is fixed by an assumed volume for each oxide, which the added thickness mostly repeats.", "note": "This is one small glass. Its step scatters from glass to glass by 0.6 to 1.2 V, depending on the layer, so only the mean of many is a prediction. A state's shares are as the DFT code divides it among the atoms, and another division would give other shares.", "zero_of_the_shifts": "The blank only adds HfO₂ to HfO₂, which should shift nothing, yet its vacuum step lies 0.26 ± 0.05 V from that of the stack with no layer, for an unknown cause. So the zero of these shifts is unsure by about that much, and those from the blank were mostly more negative than the measured ones.", "threshold_shift_of_all_cells_V": {"mean": -0.876, "standard_error": 0.071, "cells": 128, "mean_from_the_stack_with_no_layer": -0.611}, "r2SCAN": {"vacuum_step_hafnia_less_silica_eV": -1.254, "slab_gap_eV": 2.969, "highest_filled_state_shares": {"O": 0.86, "Si": 0.0, "Hf": 0.04, "Pb": 0.1}, "lowest_empty_state_shares": {"O": 0.43, "Si": 0.01, "Hf": 0.04, "Pb": 0.52}, "threshold_shift_V": -0.012, "largest_force_left_eV_per_angstrom": 0.237, "dopants": {"Pb": {"effective_coordination_number": 3.34, "oxygen_bond_angstrom": 2.354, "share_of_its_oxygens_on_Si": 0.38, "share_of_its_oxygens_on_Hf": 0.67}}, "Si_O_Si_bridges": 44, "oxygens_on_one_Si": 8, "O_O_bonds": 0}, "structure_from_the_learned_potentials": {"cell_angstrom": [10.5, 10.5, 30.0], "elements": "O O Si O O O O O O Si Si O Si Si Si O O O Si O O O Si O O O Si Si O O Si O O O Si O Si O O Si O O O O O Si O Si O Si Si O O Si Si Si O O O O O Si O O O O Si Si O O O O Hf O O Hf Hf O O Hf O O O Hf O O O O O O O O O Hf O O O Hf Hf O O Hf O Hf O O Hf O Hf O Hf O O O Hf O Hf Hf O O O O O Hf Hf O Hf Hf Hf Hf O O O O O O Hf O O O O Hf O O O Pb O Pb O O O Pb Pb Pb Pb Pb O O Pb O", "tags": "0111101110000010111110111110000101101110001000100110001101101110110101012112212111112221121122221122211112222121211112222211211211111122112222221111111111111111", "positions_angstrom": [[4.499, 5.243, 8.239], [1.837, 2.552, 10.065], [5.178, 4.312, 12.273], [5.211, 1.403, 15.355], [4.221, 8.934, 11.95], [5.368, 9.921, 8.068], [6.626, 4.798, 12.832], [8.907, 0.248, 10.272], [0.173, 6.661, 9.875], [0.792, 3.009, 8.889], [7.914, 2.068, 6.615], [8.447, 5.785, 8.748], [2.76, 0.124, 5.875], [0.438, 2.083, 6.104], [9.057, 6.689, 9.91], [2.792, 8.955, 5.461], [1.948, 4.96, 14.847], [8.662, 8.227, 9.645], [1.464, 6.898, 10.829], [8.398, 6.123, 11.286], [1.701, 8.534, 11.139], [0.823, 3.657, 5.72], [5.589, 8.231, 11.311], [5.993, 1.14, 10.077], [6.738, 9.29, 10.923], [7.89, 2.226, 11.53], [1.596, 1.965, 11.588], [3.788, 9.513, 8.262], [1.086, 4.467, 8.17], [6.609, 2.054, 5.61], [2.963, 7.455, 6.292], [5.141, 7.373, 9.979], [4.731, 3.863, 5.984], [8.424, 6.462, 13.888], [4.289, 5.986, 9.706], [4.02, 1.155, 5.456], [2.658, 3.794, 13.943], [9.051, 8.888, 12.223], [6.239, 7.274, 12.452], [8.201, 5.135, 7.291], [9.337, 1.757, 5.862], [6.716, 5.608, 6.722], [0.023, 1.623, 11.833], [8.079, 3.522, 7.319], [2.84, 0.066, 7.494], [6.01, 0.874, 8.484], [4.798, 5.001, 10.873], [5.057, 2.26, 6.142], [9.622, 5.495, 6.521], [9.267, 1.746, 10.789], [6.362, 1.63, 11.584], [3.342, 8.028, 7.769], [1.396, 0.926, 5.414], [5.08, 5.308, 6.71], [2.908, 9.61, 11.207], [7.465, 6.182, 12.615], [7.493, 1.018, 7.805], [2.424, 0.54, 11.85], [4.065, 4.527, 13.443], [1.676, 6.366, 6.309], [2.733, 6.307, 10.016], [5.967, 0.268, 14.435], [9.816, 2.812, 9.659], [4.261, 6.503, 5.911], [3.45, 9.892, 9.757], [5.165, 9.384, 14.731], [0.707, 5.04, 6.658], [8.388, 9.304, 10.828], [0.707, 1.94, 7.686], [1.984, 3.146, 12.61], [5.08, 1.998, 7.755], [5.273, 2.75, 11.952], [9.074, 4.733, 23.047], [5.515, 10.104, 20.916], [7.518, 9.846, 18.79], [3.823, 2.146, 24.152], [7.323, 2.147, 24.154], [5.04, 3.013, 17.446], [5.572, 6.096, 24.527], [2.167, 9.144, 18.019], [2.079, 0.079, 20.804], [5.808, 7.308, 19.993], [2.61, 7.92, 16.428], [9.256, 8.7, 18.47], [0.319, 8.87, 22.771], [9.075, 3.291, 24.576], [3.822, 8.869, 22.768], [2.181, 3.004, 17.453], [3.523, 2.758, 20.013], [3.827, 6.147, 22.568], [5.906, 1.932, 19.953], [2.191, 0.09, 16.324], [7.317, 8.868, 22.769], [9.067, 9.982, 23.054], [7.321, 6.149, 22.568], [9.068, 0.847, 24.526], [0.548, 2.746, 19.899], [0.43, 6.584, 20.461], [5.57, 9.985, 23.057], [7.327, 3.619, 22.76], [2.072, 3.288, 24.57], [0.221, 0.842, 20.387], [7.449, 0.244, 15.131], [5.307, 3.74, 19.335], [9.135, 4.939, 20.93], [0.323, 6.15, 22.567], [5.575, 4.735, 23.045], [5.571, 0.85, 24.533], [0.319, 7.392, 24.157], [9.161, 10.137, 20.937], [3.821, 7.393, 24.157], [0.648, 7.901, 18.719], [9.067, 8.537, 24.581], [5.479, 4.998, 20.972], [9.227, 3.729, 19.248], [8.326, 7.198, 17.557], [7.366, 6.152, 20.467], [0.321, 2.146, 24.151], [2.07, 6.093, 24.523], [3.825, 3.617, 22.758], [2.071, 0.847, 24.524], [0.319, 0.898, 22.567], [8.982, 7.414, 20.201], [7.323, 0.532, 20.398], [7.317, 7.393, 24.158], [2.061, 5.084, 20.918], [3.507, 1.786, 16.636], [2.07, 9.98, 23.052], [2.052, 3.915, 19.2], [3.736, 6.623, 20.455], [2.048, 7.575, 20.945], [8.707, 1.871, 19.725], [3.676, 0.289, 18.396], [0.382, 10.481, 18.551], [3.828, 0.898, 22.569], [2.07, 8.536, 24.579], [3.957, 0.816, 20.341], [0.369, 5.194, 18.857], [7.318, 0.899, 22.57], [0.323, 3.618, 22.756], [5.568, 8.54, 24.586], [2.074, 4.732, 23.045], [9.071, 6.095, 24.525], [5.573, 3.293, 24.572], [1.14, 6.29, 12.268], [10.414, 7.651, 13.461], [9.624, 9.294, 16.518], [9.992, 5.693, 16.641], [2.922, 2.531, 14.903], [3.568, 8.147, 19.021], [7.243, 4.555, 19.144], [7.048, 2.243, 16.48], [5.642, 8.541, 18.164], [2.956, 9.213, 14.561], [3.506, 5.822, 16.166], [10.488, 0.839, 16.378], [6.148, 0.604, 12.842], [9.169, 3.754, 17.273], [7.767, 8.4, 15.419], [3.73, 5.226, 18.871]]}, "structure_after_r2SCAN": {"cell_angstrom": [10.5, 10.5, 30.0], "elements": "O O Si O O O O O O Si Si O Si Si Si O O O Si O O O Si O O O Si Si O O Si O O O Si O Si O O Si O O O O O Si O Si O Si Si O O Si Si Si O O O O O Si O O O O Si Si O O O O Hf O O Hf Hf O O Hf O O O Hf O O O O O O O O O Hf O O O Hf Hf O O Hf O Hf O O Hf O Hf O Hf O O O Hf O Hf Hf O O O O O Hf Hf O Hf Hf Hf Hf O O O O O O Hf O O O O Hf O O O Pb O Pb O O O Pb Pb Pb Pb Pb O O Pb O", "tags": "0111101110000010111110111110000101101110001000100110001101101110110101012112212111112221121122221122211112222121211112222211211211111122112222221111111111111111", "positions_angstrom": [[4.499, 5.243, 8.239], [1.872, 2.517, 10.016], [5.282, 4.286, 12.28], [5.511, 1.831, 14.947], [4.344, 8.949, 11.912], [5.368, 9.921, 8.068], [6.715, 4.827, 12.845], [8.96, 0.279, 10.238], [0.246, 6.633, 9.845], [0.792, 3.009, 8.889], [7.914, 2.068, 6.615], [8.447, 5.785, 8.748], [2.76, 0.124, 5.875], [0.438, 2.083, 6.104], [9.129, 6.697, 9.868], [2.792, 8.955, 5.461], [2.054, 4.872, 14.826], [8.815, 8.25, 9.578], [1.524, 6.826, 10.829], [8.45, 6.172, 11.25], [1.799, 8.447, 11.214], [0.823, 3.657, 5.72], [5.692, 8.213, 11.277], [6.038, 1.135, 10.07], [6.836, 9.238, 10.812], [7.975, 2.297, 11.48], [1.673, 1.943, 11.544], [3.788, 9.513, 8.262], [1.086, 4.467, 8.17], [6.609, 2.054, 5.61], [2.963, 7.455, 6.292], [5.211, 7.327, 9.977], [4.731, 3.863, 5.984], [8.576, 6.46, 13.851], [4.353, 5.947, 9.72], [4.02, 1.155, 5.456], [2.743, 3.701, 13.907], [9.146, 8.912, 12.162], [6.333, 7.298, 12.462], [8.201, 5.135, 7.291], [9.337, 1.757, 5.862], [6.716, 5.608, 6.722], [0.094, 1.623, 11.796], [8.079, 3.522, 7.319], [2.84, 0.066, 7.494], [6.01, 0.874, 8.484], [4.89, 4.953, 10.874], [5.057, 2.26, 6.142], [9.622, 5.495, 6.521], [9.336, 1.764, 10.767], [6.483, 1.633, 11.543], [3.342, 8.028, 7.769], [1.396, 0.926, 5.414], [5.08, 5.308, 6.71], [2.972, 9.571, 11.226], [7.574, 6.214, 12.617], [7.493, 1.018, 7.805], [2.48, 0.516, 11.832], [4.163, 4.468, 13.455], [1.676, 6.366, 6.309], [2.803, 6.252, 10.04], [6.29, 0.522, 14.377], [9.839, 2.853, 9.655], [4.261, 6.503, 5.911], [3.426, 9.854, 9.752], [5.486, 9.712, 14.891], [0.707, 5.04, 6.658], [8.482, 9.31, 10.762], [0.707, 1.94, 7.686], [2.072, 3.15, 12.531], [5.08, 1.998, 7.755], [5.396, 2.721, 11.99], [9.715, 4.928, 22.756], [6.15, 10.313, 20.644], [8.124, 10.088, 18.52], [4.463, 2.341, 23.862], [7.963, 2.342, 23.864], [5.824, 3.2, 17.121], [6.212, 6.29, 24.237], [2.73, 9.297, 17.89], [2.716, 0.267, 20.506], [6.456, 7.512, 19.745], [3.154, 7.98, 16.383], [9.8, 8.881, 18.262], [0.959, 9.065, 22.48], [9.716, 3.486, 24.286], [4.463, 9.064, 22.478], [3.16, 3.568, 17.094], [4.176, 2.978, 19.742], [4.467, 6.342, 22.278], [6.538, 2.146, 19.701], [2.722, 0.2, 16.249], [7.958, 9.063, 22.479], [9.708, 10.177, 22.764], [7.961, 6.344, 22.278], [9.709, 1.042, 24.236], [1.24, 2.856, 19.427], [1.037, 6.742, 20.154], [6.211, 10.18, 22.767], [7.968, 3.814, 22.47], [2.712, 3.483, 24.28], [0.828, 1.023, 20.122], [7.759, 0.694, 15.074], [5.981, 3.921, 19.011], [9.795, 5.103, 20.625], [0.964, 6.344, 22.277], [6.216, 4.93, 22.755], [6.212, 1.045, 24.243], [0.96, 7.587, 23.867], [9.777, 10.292, 20.651], [4.462, 7.588, 23.866], [1.208, 8.05, 18.471], [9.707, 8.732, 24.291], [6.159, 5.165, 20.678], [9.872, 3.88, 18.943], [8.706, 7.509, 17.356], [7.991, 6.317, 20.163], [0.962, 2.341, 23.86], [2.711, 6.288, 24.233], [4.466, 3.812, 22.468], [2.712, 1.042, 24.234], [0.959, 1.093, 22.277], [9.599, 7.584, 19.961], [7.946, 0.746, 20.128], [7.958, 7.588, 23.868], [2.682, 5.26, 20.63], [4.09, 1.932, 16.422], [2.711, 10.175, 22.762], [2.713, 4.125, 18.959], [4.398, 6.858, 20.19], [2.654, 7.731, 20.648], [9.384, 2.104, 19.646], [4.309, 0.613, 18.117], [0.925, 10.615, 18.335], [4.469, 1.093, 22.279], [2.711, 8.731, 24.289], [4.603, 1.032, 20.066], [0.984, 5.328, 18.506], [7.959, 1.094, 22.28], [0.964, 3.813, 22.466], [6.208, 8.735, 24.296], [2.715, 4.927, 22.755], [9.712, 6.29, 24.235], [6.214, 3.488, 24.281], [1.14, 6.176, 12.235], [10.559, 7.686, 13.372], [10.155, 9.498, 16.285], [10.593, 5.628, 16.219], [2.967, 2.366, 14.776], [4.242, 8.486, 18.893], [7.912, 4.746, 18.818], [7.477, 3.056, 15.565], [6.281, 8.747, 17.891], [3.324, 9.28, 14.55], [3.91, 5.728, 16.036], [11.014, 1.036, 16.169], [6.426, 0.547, 12.747], [9.758, 3.703, 16.956], [8.267, 8.762, 15.275], [4.41, 5.486, 18.609]]}, "run_times": ["melt and quench of 2 cells with the learned potential PET-MAD, 64 runs (160 atoms): 1,930 to 5,071 s each on 4 vCPUs (AMD EPYC, Intel Xeon).", "r²SCAN relaxation, 128 runs (160 atoms): 90 to 915 s each on 16 vCPUs (AMD EPYC, Intel Xeon).", "HSE06 single point, 4 runs (160 atoms): 415 to 471 s each on 16 vCPUs (AMD EPYC)."]}